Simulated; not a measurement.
{"formula": "Ti8CN7", "space_group": "Fm-3m", "property": "barrier to an atom's migration", "of": {"atom": "N", "mechanism": "vacancy", "path": "the easiest"}, "method": {"name": "r²SCAN in a supercell, on paths from nudged elastic bands in the learned potential PET-MAD", "program": "The DFT code, with UPET 0.3.1 and ASE 3.30 for the paths"}, "notes": ["The barrier is the least energy, above the lowest form of one isolated vacancy, at which the hops that were found join into an endless path. The energy to make the vacancy, its binding to other defects, and zero-point motion are left out.", "The supercell has 64 atoms and repeats every 8.5 Å, with the crystal's lattice held. The vacancy is neutral, since the crystal is a metal.", "The potential's own values come from structures that the learned potential PET-MAD relaxed and DFT didn't. The potential was trained on r²SCAN.", "The limiting hop is that of DFT's path, and needn't be the one that sets the potential's own barrier.", "An element's sites are numbered in the order in which the structure lists them.", "Fixed settings of the search for hops, unless a run says otherwise: BFGS relaxes the defect's forms to 0.015 eV/Å or for 150 steps, whichever comes first. A band starts with 5 to 9 images between its ends, and has springs of 1 eV/Å² and the improved tangent. FIRE moves it to 0.3 eV/Å or for 25 steps, and then, with its top image climbing and looser limits for the others, to 0.04 eV/Å or for 80 steps. A band that passes a resting place is split there. A top image that hasn't settled is then moved on its own, by BFGS. A hop is given up if its ends relax to other places, if over 0.12 eV/Å is left on its top image, or if an atom jumps over 2.2 Å between images. In a larger cell BFGS relaxes each form and saddle to 0.01 eV/Å or for 110 steps, with a saddle kept from moving along its band. Any band still running 120 minutes into the search is stopped, and so is any relaxation at 180 minutes.", "Fixed settings of DFT's correction of a hop: it takes up to 10 quasi-Newton steps, which start from the potential's force constants and move no atom over 0.2 Å. They end once the next is predicted to change the energy by under 0.02 eV, or 0.06 after the last that is allowed, and that change is added. A saddle whose first forces reach 0.15 eV/Å (rms) is also tested by a step off it, if any step is left."], "caution": "Some of these results are doubtful; see the notes after them.", "values": {"barrier_eV": 4.27, "path_crosses_the_crystal": "in all three directions", "hops_calculated_in_DFT": [{"between": "N1 and N2", "length_Å": 3.0, "direction": "along ⟨110⟩", "saddle_above_the_lowest_form_eV": 4.27}, {"between": "N2 and N2", "length_Å": 3.0, "direction": "along ⟨110⟩", "saddle_above_the_lowest_form_eV": 4.4}], "energy_above_the_lowest_form_eV": {"N1": 0.0, "N2": 0.43}, "neighbours_of_the_moving_atom": {"at_the_limiting_saddle": "2 Ti at 1.80 Å, 2 more Ti at 2.26 Å and 4 N at 2.50 to 2.85 Å", "nearest_other_atom_there": "Ti at 2.82 Å", "nearest_Ti_there_had_they_not_moved": "1.54 Å", "nearest_Ti_when_it_is_on_its_lattice_site": "6 at 2.12 Å"}, "by_the_learned_potential_alone": {"barrier_without_size_correction_eV": 3.83, "energies_along_the_limiting_hop_without_size_correction_eV": [0.0, 1.02, 3.06, 3.84, 3.02, 0.92, 0.08], "limiting_hop_bows_by_Å": 0.2}}, "structure": {"cell": {"a": 8.488}, "sites": [["Ti", "8c", 0.25, 0.25, 0.25], ["Ti", "24e", 0.2475, 0, 0], ["C", "4a", 0, 0, 0], ["N", "4b", 0.5, 0.5, 0.5], ["N", "24d", 0, 0.25, 0.25]], "relaxed_in": "r²SCAN", "starting_structure": "an ordered model of a disordered alloy, made by putting other elements into a structure from the Materials Project or the Crystallography Open Database and relaxing it with the learned potential PET-OMat"}, "ground_state": {"method": "r²SCAN", "program": "dft", "energy_above_hull_meV_per_atom": 1, "magnetic_order": "none"}, "notes_on_the_results": {"notes": ["As the potential relaxes it in this supercell, without DFT, the vacancy is lowest at N1. It is 0.08 eV higher at N2.", "The barrier isn't corrected for the strain between the defect and its periodic copies, which is often worth 0.1 eV. The potential's correction, from a cell of 256 atoms (14.7 Å), wasn't applied, since the potential is too far from r²SCAN here.", "On the potential's vacancy and saddle, r²SCAN found forces of 0.22 eV/Å (rms). Relaxing them in r²SCAN moved atoms by up to 0.06 Å. That took 1 step for the vacancy and 1 step for the saddle.", "The potential's own barrier is rough, as any over 3 eV is, since a potential learns few cells that are so squeezed.", "In the supercell the potential has 3.83 eV for the saddle that limits its own easiest path, and on the same structures, with no atom moved, a second potential, PET-OMat, has 3.85 eV.", "The search follows a limited number of forms and hops, and can miss a lower path. Of 4 candidate hops, 2 were followed to a saddle."]}, "run_times": {"this_property": ["The learned potential PET-MAD, relaxations and nudged elastic bands for a vacancy's hops (63 atoms, at least 2 paths, minima and saddles relaxed again with 255 atoms): 3.5 min on 16 vCPUs (AMD EPYC).", "The learned potential PET-MAD, finite-difference Hessian to precondition DFT's steps, 4 runs (63 atoms): 37 to 72 s each on 4 vCPUs, summing to 3.1 min.", "r²SCAN single point, 10 runs (63 atoms, 5×5×5 k-mesh): 13 s to 2.5 min each on 16 vCPUs, summing to 13 min.", "Together these used 4.5 vCPU-hours."]}}